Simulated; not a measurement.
{"formula": "Y5Mg4Zr", "space_group": "P4/mmm", "property": "magnetic ground state among collinear orders", "method": {"name": "r²SCAN", "program": "dft", "known_error": "On metals with no moment on V to Ni or in an f shell in our tests, it told rightly whether a magnet has a net moment or is an antiferromagnet in 4 of 7, gave moments to 7 of 18 that have no magnetic order, and made weak magnets' moments several times too large. Its competing phases and elements may have used any of our builds. Put on one zero, their energies agreed within 0.13 meV per atom in nine of ten, but about one magnetic run in fifty ended in another state."}, "notes": ["The moments are spins alone, and a site's is that within a sphere whose radius is about 0.4 of its atom's shortest bond.", "A label such as Y1 counts that element's sites, in the structure's order.", "The polarisation is averaged over about 0.1 eV.", "r²SCAN can give a metal moments that are too large, or that the real one lacks, and can choose the wrong order."], "caution": "Some of these results are doubtful; see the notes after them.", "values": {"magnetic_order": "ferrimagnetic", "kind_of_order_is_decided_in_this_method": true, "net_moment_μB_per_formula_unit": 0.74, "magnetisation_T": 0.031, "site_moments_μB": {"Y1": 0.07, "Y2": 0.13, "Mg2": [0.03, 0.0], "Zr": [0.78, -0.78]}, "spin_polarisation_at_fermi_level_percent": 10, "list_of_orders": [{"order": "the ground state's order (spins opposed in all of the Zr–Zr pairs at 3.64 Å)", "energy_meV_per_magnetic_atom": -27}, {"order": "spins opposed in half of the Zr–Zr pairs at 3.64 Å (0.4 μB on Zr)", "energy_meV_per_magnetic_atom": -12.1}, {"order": "parallel spins (no moment on Zr)", "energy_meV_per_magnetic_atom": 0}, {"order": "parallel spins on Y1 with Y2 opposed (no moment on Zr)", "energy_meV_per_magnetic_atom": 9.4}]}, "structure": {"cell": {"a": 3.672, "c": 20.656}, "sites": [["Y", "1a", 0, 0, 0], ["Y", "2g", 0, 0, 0.1941], ["Y", "2g", 0, 0, 0.3964], ["Mg", "2h", 0.5, 0.5, 0.0973], ["Mg", "2h", 0.5, 0.5, 0.2934], ["Zr", "1d", 0.5, 0.5, 0.5]], "relaxed_in": "r²SCAN", "starting_structure": "a calculated one from the Alexandria database"}, "ground_state": {"method": "r²SCAN", "program": "dft", "energy_above_hull_meV_per_atom": 40}, "notes_on_the_results": {"notes": ["By their coarse meshes of k-points, the list's energies can be several meV off.", "Spins are opposed in all of the Zr–Zr pairs at 3.67 Å and in none at 5.19 Å.", "This is the lowest state found from 11 collinear starts. The list's distances and energies, per Zr, are from rougher runs with fewer k-points, on the structure relaxed from parallel spins. With the two compared states relaxed and with the full k-points, this state lies 47 meV per Zr below parallel spins. The list leaves out the state without moments, which lies at +15.2."]}}